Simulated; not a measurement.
{"formula": "V1.875Ru0.125O5", "space_group": "Pmmn", "property": "random alloy", "of": {"alloy": "(V1-xRux)2O5", "x": 0.062}, "method": {"name": "r²SCAN+rVV10 on a special quasirandom cell of 56 atoms, at 0 K and without the entropy of mixing; the gap is HSE06's without spin–orbit coupling, from that cell's highest filled level to its lowest empty one", "program": "The DFT code, and icet 4.0 for the arrangement", "known_error": "In our one test on a magnet of a 4d or 5d metal HSE06's gap was about 2 eV wider than the measured one, and in 44 magnetic insulators of 3d metals it missed by 0.7 eV on average."}, "notes": ["The gap is that of one small arrangement, whose outermost levels may lie on a few atoms, so it can differ in a larger cell.", "In our tests two codes' mixing energies differed by up to 1.3 meV per atom, which here would be 0.08 eV in the interaction parameter.", "Without a U, r²SCAN's gap in a compound with moments on an open d shell can be several times too narrow, or missing.", "HSE06 can hold up the moments of an open d shell, and open a false gap in a compound that is really a metal, or make a real gap far too wide.", "r²SCAN+rVV10 can choose the wrong magnetic order for an end member, or give one to a crystal that really has none.", "Spin–orbit coupling is left out, though it is strong on Ru, and can change or remove the moments, and with them the order and any gap.", "The cell holds a single Ru atom, so it shows an isolated impurity and no clusters.", "The formation energy is relative to bcc V, hcp Ru and O₂ molecules.", "The V₂O₅ on the hull lies 13 meV per atom below a measured form, which is in space group Pmmn (COD 2020756)."], "caution": "Some of these results are doubtful; see the notes after them.", "values": {"band_gap_eV": 2.0, "mixing_energy_meV_per_atom": 11.8, "interaction_parameter_eV_per_shared_site": 0.702, "formation_energy_eV_per_atom": -2.385, "net_spin_moment_μB_per_atom": null, "mean_sizes_of_spin_moments_in_atomic_spheres_μB": {"Ru": 0.35}, "density_g_per_cm3": 3.62, "volume_Å3_per_atom": 12.34, "volume_above_vegards_law_percent": -0.1}, "structure": {"origin_choice": 2, "cell": {"a": 3.569, "b": 11.562, "c": 4.186}, "sites": [[{"V": 0.938, "Ru": 0.062}, "4e", 0.25, 0.1014, 0.1101], ["O", "2a", 0.25, 0.25, 1.0063], ["O", "4e", 0.25, 0.1027, 0.4888], ["O", "4e", 0.25, 0.5687, 0.9947]], "relaxed_in": "r²SCAN+rVV10", "starting_structure": "one between the relaxed V2O5 and Ru2O5, both begun in the structure of V2O5, which is a measured one from the Crystallography Open Database"}, "ground_state": {"method": "r²SCAN+rVV10", "program": "dft", "energy_above_hull_meV_per_atom": 33}, "notes_on_the_results": {"notes": ["Those differ slightly, which adds to the error of any difference between the runs, and can by itself fail a check.", "Ru2O5 relaxes far from this structure, into space group Cmmm, and the mixing energy and Vegard's law are taken from that form.", "Among measured and predicted phases the hull is of V2O5 (P4/n) and Ru2O5 (C2/c), and lies 21 meV per atom below those end members.", "The cell's spins were started in the antiferromagnetic order that was found for Ru2O5. No other start was tried, so a lower state may exist, and a real alloy's spins may be disordered. The mixing energy is taken from each end member's own lowest state, which for V2O5 has no moments.", "The cell's net moment of 0.02 μB per atom doesn't count as a value, since it depends on how this one arrangement shares the atoms between the two directions of spin.", "The structure is the supercell's average, in V2O5's symmetry, and the atoms lie up to 0.16 Å from its sites. A learned potential took the relaxation's first steps, and DFT finished it."]}, "run_times": {"this_property": ["r²SCAN+rVV10 single point (14 atoms, 60 k-points, spin-polarised): 15 s on 4 vCPUs (Intel Xeon).", "r²SCAN+rVV10 relaxation, 2 runs (14 atoms): 7 s (224 k-points, 2 steps) and 9 s (60 k-points, 10 steps) on 16 vCPUs (AMD EPYC).", "r²SCAN+rVV10 relaxation (14 atoms, 48 k-points, 2 steps): 8 s on 4 vCPUs (Intel Xeon).", "r²SCAN+rVV10 single point with band energies (14 atoms, 48 k-points, bands at 97 k-points): 4 s on 16 vCPUs (AMD EPYC).", "r²SCAN+rVV10 single point with band energies, 2 runs (14 atoms, 48 k-points): 9 s (bands at 8 k-points) and 10 s (bands at 31 k-points) on 4 vCPUs.", "The learned potential PET-MAD, first guess at the structure, which DFT may not use (14 atoms): 17 s on 4 vCPUs (AMD EPYC).", "r²SCAN+rVV10 single point, 13 runs (14 atoms): from 7 s (112 k-points, light settings) to 28 s (112 k-points, spin-polarised, light settings) on 4 vCPUs (AMD EPYC), summing to 4.0 min.", "r²SCAN+rVV10 single point, 15 runs (spin-polarised): from 7 s (28 atoms, 56 k-points, light settings) to 3.6 min (56 atoms, 140 k-points) on 16 vCPUs (AMD EPYC), summing to 6.2 min.", "r²SCAN+rVV10 relaxation, 16 runs: from 11 s (14 atoms, 100 k-points, spin-polarised, 2 steps) to 5.5 min (56 atoms, 72 k-points, spin-polarised, 7 steps) on 16 vCPUs (AMD EPYC), summing to 18 min.", "r²SCAN+rVV10 single point (14 atoms, 112 k-points, spin-polarised, light settings): 4.2 min on 4 vCPUs (AMD EPYC).", "r²SCAN+rVV10 single point with band energies, 3 runs (spin-polarised): from 21 s (14 atoms, 540 k-points, bands at 204 k-points) to 6.9 min (56 atoms, 140 k-points, bands at 131 k-points) on 16 vCPUs (AMD EPYC), summing to 13 min.", "The learned potential PET-OMat, relaxations of the shaken end members, with the choice of their supercell (56 atoms): 89 s on 4 vCPUs (AMD EPYC).", "icet and the learned potential PET-OMat, search for a special quasirandom structure, and its relaxation to start DFT from (56 atoms): 56 s on 4 vCPUs (Intel Xeon).", "r²SCAN+rVV10 relaxation, unconverged (56 atoms, 72 k-points, spin-polarised, 7 steps): 8.8 min on 16 vCPUs (AMD EPYC).", "HSE06 single point with band energies (56 atoms, 12 k-points, bands at 4 k-points, spin-polarised): 2.9 min on 32 vCPUs (AMD EPYC).", "Together these used 15 vCPU-hours.", "Its runs, timed or not, include those on its pure end members."]}}